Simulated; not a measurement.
{"formula": "C12H25Cl3CuN4", "space_group": "R3", "property": "Bader charges", "method": {"name": "r²SCAN+rVV10, with Bader's analysis of the density", "program": "our DFT code", "known_error": "In our tests on over 100 crystals, our DFT code's and VASP's mean charges of an element differed by 0.01 e in the median, and by about 0.3 e at most, in perchlorates, where our DFT code's match a calculation with all the electrons."}, "notes": ["Sites are numbered by element in the order of the structure's list, and are given only where an element's atoms differ by 0.05 e or more.", "A Bader charge is not an oxidation state: in a salt it's usually smaller, and in an alloy it also counts how the atoms share the space.", "Our own script averages the atoms' charges, and gives any maximum of the density on a bond between two like atoms of a non-metal or metalloid to those atoms.", "The remaining notes are on the crystal's structure and ground state.", "r²SCAN binds monovalent Cu in halides too weakly against divalent Cu and the metal, by 0.3 to 0.5 eV for each Cu atom in our tests against measurement. So it makes the real CuCl, CuBr and CuI unstable, and halides with less Cu too stable.", "Without a U, the gap in r²SCAN+rVV10 of a compound with moments on an open d shell can be several times too narrow.", "r²SCAN+rVV10 can choose the wrong magnetic order, or give one to a crystal that really has none."], "caution": "The crystal's structure or ground state is in some doubt; see the notes after the results.", "values": {"mean_charges_e": {"N": -1.05, "H": 0.08, "Cu": 1.02, "C": 0.27, "Cl": -0.71}, "charges_of_unlike_sites_e": {"N1": -1.02, "N2": -1.1, "N3": -1.07, "N4": -1.02, "H1": 0.52, "H2": 0.04, "H3": 0.07, "H4": 0.07, "H5": 0.07, "H6": 0.07, "H7": 0.06, "H8": 0.08, "H9": 0.05}, "mean_basin_volumes_Å3": {"N": 8.7, "H": 5.8, "Cu": 11.4, "C": 7.8, "Cl": 31.3}}, "structure": {"cell": {"a": 10.493, "c": 11.993}, "sites": [["N", "3a", 0, 0, 0], ["N", "3a", 0, 0, 0.2121], ["N", "3a", 0, 0, 0.4334], ["N", "3a", 0, 0, 0.6477], ["H", "3a", 0, 0, 0.3051], ["H", "9b", 0.039, 0.8219, 0.4348], ["H", "9b", 0.1013, 0.8748, 0.6217], ["H", "9b", 0.088, 0.8593, 0], ["H", "9b", 0.075, 0.2231, 0.1901], ["H", "9b", 0.1551, 0.7055, 0.8801], ["H", "9b", 0.1957, 0.7582, 0.3138], ["H", "9b", 0.2109, 0.7711, 0.6934], ["H", "9b", 0.1858, 0.4442, 0.1229], ["Cu", "3a", 0, 0, 0.8227], ["C", "9b", 0.0025, 0.8689, 0.0442], ["C", "9b", 0.0329, 0.886, 0.1702], ["C", "9b", 0.1347, 0.1301, 0.6033], ["C", "9b", 0.145, 0.1124, 0.4765], ["Cl", "9b", 0.003, 0.2271, 0.8246]], "relaxed_in": "r²SCAN+rVV10", "starting_structure": "a measured one from the Crystallography Open Database"}, "ground_state": {"method": "r²SCAN+rVV10", "program": "our DFT code", "energy_above_hull_meV_per_atom": 179, "magnetic_order": "ferromagnetic", "kind_of_order_is_decided_in_this_method": false}, "notes_on_the_results": {"notes": ["The remaining notes are on the crystal's structure and ground state.", "The magnetic order is undecided, since the lowest states are too close to rank with confidence. The spins lie 7.3 Å or more apart and hardly couple, so they would be paramagnetic at all but the lowest temperatures.", "The gap depends on the order: in r²SCAN+rVV10 and on the same k-points, another state, with opposed spins and no net moment, has a gap that is 0.06 eV wider."]}, "run_times": {"this_property": ["Our DFT code, r²SCAN+rVV10 single point with Bader charges (45 atoms, 128 k-points, spin-polarised): 66 s on 16 vCPUs (Intel Xeon)."]}}